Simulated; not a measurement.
{"series": "Responses to fields and strains: AlN with n Zn on cation sites and n Si on cation sites, in a cell of 48 formula units, as a film at +1% strain", "what_changes": "the number n", "about": "These values are gathered from the members' own records, and the series may have further members that aren't given here. A pair of members is compared in the methods that have both. The methods disagree on it if two put it in opposite orders, each by more than any stated margin, and it's otherwise too close to tell if one is within that margin. Signs are counted likewise. A percentage is null where the mean size is within the margin. Agreement between methods doesn't show that they're right.", "quantities": [{"quantity": "the wurtzite phase's static permittivity along c", "methods_and_checks": ["DFT, for one domain at 0 K, from structures that the learned potential PET-MAD proposed. Each functional has its own relaxations. Against measurements, the static permittivity of stress-free cells in r²SCAN+rVV10 had errors of −35 to +15% (9 values) in AlN and its alloys."], "members": [{"member": "n = 0 (Al48N48)", "r²SCAN+rVV10": 9.34, "r²SCAN": 9.35, "PBEsol": 10.02, "LDA": 9.75}, {"member": "n = 4 (Al40Zn4Si4N48)", "r²SCAN+rVV10": 9.73, "r²SCAN": 9.76, "PBEsol": 10.46, "LDA": 10.17}, {"member": "n = 8 (Al32Zn8Si8N48)", "r²SCAN+rVV10": 9.84, "r²SCAN": 9.88, "PBEsol": 10.55, "LDA": 10.24}], "agreement": {"margin": 0.05, "all methods": {"on_each_member's_sign": {"agree": 3, "disagree": 0}, "on_each_pair's_order": {"agree": 3, "disagree": 0}}, "r²SCAN against r²SCAN+rVV10": {"on_each_member's_sign": {"agree": 3, "disagree": 0}, "on_each_pair's_order": {"agree": 3, "disagree": 0}, "mean_difference": 0.0267, "mean_absolute_difference_as_percent_of_the_mean_size": 0.3, "mean_absolute_difference_in_changes_between_members_as_percent_of_their_mean_size": 6.0}, "PBEsol against r²SCAN+rVV10": {"on_each_member's_sign": {"agree": 3, "disagree": 0}, "on_each_pair's_order": {"agree": 3, "disagree": 0}, "mean_difference": 0.707, "mean_absolute_difference_as_percent_of_the_mean_size": 7.3, "mean_absolute_difference_in_changes_between_members_as_percent_of_their_mean_size": 10.0}, "LDA against r²SCAN+rVV10": {"on_each_member's_sign": {"agree": 3, "disagree": 0}, "on_each_pair's_order": {"agree": 3, "disagree": 0}, "mean_difference": 0.417, "mean_absolute_difference_as_percent_of_the_mean_size": 4.3, "mean_absolute_difference_in_changes_between_members_as_percent_of_their_mean_size": 8.0}}}, {"quantity": "the wurtzite phase's e33, in C/m²", "methods_and_checks": ["DFT, for one domain at 0 K, from structures that the learned potential PET-MAD proposed. Each functional has its own relaxations. Against measurements, the constants e of stress-free cells in r²SCAN+rVV10 had errors of −13 to +24% (14 values) in AlN and its alloys."], "members": [{"member": "n = 0 (Al48N48)", "r²SCAN+rVV10": 1.69, "r²SCAN": 1.65, "PBEsol": 1.78, "LDA": 1.84}, {"member": "n = 4 (Al40Zn4Si4N48)", "r²SCAN+rVV10": 1.58, "r²SCAN": 1.53, "PBEsol": 1.68, "LDA": 1.75}, {"member": "n = 8 (Al32Zn8Si8N48)", "r²SCAN+rVV10": 1.37, "r²SCAN": 1.31, "PBEsol": 1.45, "LDA": 1.51}], "agreement": {"margin": 0.015, "all methods": {"on_each_member's_sign": {"agree": 3, "disagree": 0}, "on_each_pair's_order": {"agree": 3, "disagree": 0}}, "r²SCAN against r²SCAN+rVV10": {"on_each_member's_sign": {"agree": 3, "disagree": 0}, "on_each_pair's_order": {"agree": 3, "disagree": 0}, "mean_difference": -0.05, "mean_absolute_difference_as_percent_of_the_mean_size": 3.2, "mean_absolute_difference_in_changes_between_members_as_percent_of_their_mean_size": 6.3}, "PBEsol against r²SCAN+rVV10": {"on_each_member's_sign": {"agree": 3, "disagree": 0}, "on_each_pair's_order": {"agree": 3, "disagree": 0}, "mean_difference": 0.09, "mean_absolute_difference_as_percent_of_the_mean_size": 5.8, "mean_absolute_difference_in_changes_between_members_as_percent_of_their_mean_size": 6.3}, "LDA against r²SCAN+rVV10": {"on_each_member's_sign": {"agree": 3, "disagree": 0}, "on_each_pair's_order": {"agree": 3, "disagree": 0}, "mean_difference": 0.153, "mean_absolute_difference_as_percent_of_the_mean_size": 9.9, "mean_absolute_difference_in_changes_between_members_as_percent_of_their_mean_size": 9.4}}}, {"quantity": "the wurtzite phase's d33 with its plane clamped, in pm/V", "methods_and_checks": ["DFT, for one domain at 0 K, from structures that the learned potential PET-MAD proposed. Each functional has its own relaxations. Against measurements, the constants d of stress-free cells in r²SCAN+rVV10 had errors of −22 to +28% (9 values) in AlN and its alloys."], "members": [{"member": "n = 0 (Al48N48)", "r²SCAN+rVV10": 4.78, "r²SCAN": 4.65, "PBEsol": 5.5, "LDA": 5.43}, {"member": "n = 4 (Al40Zn4Si4N48)", "r²SCAN+rVV10": 4.49, "r²SCAN": 4.35, "PBEsol": 5.18, "LDA": 5.14}, {"member": "n = 8 (Al32Zn8Si8N48)", "r²SCAN+rVV10": 3.76, "r²SCAN": 3.62, "PBEsol": 4.29, "LDA": 4.24}], "agreement": {"margin": 0.05, "all methods": {"on_each_member's_sign": {"agree": 3, "disagree": 0}, "on_each_pair's_order": {"agree": 3, "disagree": 0}}, "r²SCAN against r²SCAN+rVV10": {"on_each_member's_sign": {"agree": 3, "disagree": 0}, "on_each_pair's_order": {"agree": 3, "disagree": 0}, "mean_difference": -0.137, "mean_absolute_difference_as_percent_of_the_mean_size": 3.1, "mean_absolute_difference_in_changes_between_members_as_percent_of_their_mean_size": 1.0}, "PBEsol against r²SCAN+rVV10": {"on_each_member's_sign": {"agree": 3, "disagree": 0}, "on_each_pair's_order": {"agree": 3, "disagree": 0}, "mean_difference": 0.647, "mean_absolute_difference_as_percent_of_the_mean_size": 14.9, "mean_absolute_difference_in_changes_between_members_as_percent_of_their_mean_size": 18.6}, "LDA against r²SCAN+rVV10": {"on_each_member's_sign": {"agree": 3, "disagree": 0}, "on_each_pair's_order": {"agree": 3, "disagree": 0}, "mean_difference": 0.593, "mean_absolute_difference_as_percent_of_the_mean_size": 13.7, "mean_absolute_difference_in_changes_between_members_as_percent_of_their_mean_size": 16.7}}}, {"quantity": "the wurtzite phase's thickness coupling kt², in %", "methods_and_checks": ["DFT, for one domain at 0 K, from structures that the learned potential PET-MAD proposed. Each functional has its own relaxations. Against measurements, the coupling of stress-free cells in r²SCAN+rVV10 had errors of −4 to +94% (7 values) in AlN and its alloys."], "members": [{"member": "n = 0 (Al48N48)", "r²SCAN+rVV10": 8.9, "r²SCAN": 8.5, "PBEsol": 10.0, "LDA": 10.4}, {"member": "n = 4 (Al40Zn4Si4N48)", "r²SCAN+rVV10": 7.6, "r²SCAN": 7.1, "PBEsol": 8.6, "LDA": 9.1}, {"member": "n = 8 (Al32Zn8Si8N48)", "r²SCAN+rVV10": 5.6, "r²SCAN": 5.1, "PBEsol": 6.2, "LDA": 6.6}], "agreement": {"margin": 0.15, "all methods": {"on_each_member's_sign": {"agree": 3, "disagree": 0}, "on_each_pair's_order": {"agree": 3, "disagree": 0}}, "r²SCAN against r²SCAN+rVV10": {"on_each_member's_sign": {"agree": 3, "disagree": 0}, "on_each_pair's_order": {"agree": 3, "disagree": 0}, "mean_difference": -0.467, "mean_absolute_difference_as_percent_of_the_mean_size": 6.3, "mean_absolute_difference_in_changes_between_members_as_percent_of_their_mean_size": 3.0}, "PBEsol against r²SCAN+rVV10": {"on_each_member's_sign": {"agree": 3, "disagree": 0}, "on_each_pair's_order": {"agree": 3, "disagree": 0}, "mean_difference": 0.9, "mean_absolute_difference_as_percent_of_the_mean_size": 12.2, "mean_absolute_difference_in_changes_between_members_as_percent_of_their_mean_size": 15.2}, "LDA against r²SCAN+rVV10": {"on_each_member's_sign": {"agree": 3, "disagree": 0}, "on_each_pair's_order": {"agree": 3, "disagree": 0}, "mean_difference": 1.33, "mean_absolute_difference_as_percent_of_the_mean_size": 18.1, "mean_absolute_difference_in_changes_between_members_as_percent_of_their_mean_size": 15.2}}}, {"quantity": "the wurtzite phase's C33, in GPa", "methods_and_checks": ["DFT, for one domain at 0 K, from structures that the learned potential PET-MAD proposed. Each functional has its own relaxations. Against measurements, the stiffness of stress-free cells in r²SCAN+rVV10 had errors of −16 to +14% (19 values) in AlN and its alloys."], "members": [{"member": "n = 0 (Al48N48)", "r²SCAN+rVV10": 355.0, "r²SCAN": 355.0, "PBEsol": 325.0, "LDA": 340.0}, {"member": "n = 4 (Al40Zn4Si4N48)", "r²SCAN+rVV10": 353.0, "r²SCAN": 352.0, "PBEsol": 324.0, "LDA": 340.0}, {"member": "n = 8 (Al32Zn8Si8N48)", "r²SCAN+rVV10": 363.0, "r²SCAN": 362.0, "PBEsol": 337.0, "LDA": 356.0}], "agreement": {"margin": 1.5, "all methods": {"on_each_member's_sign": {"agree": 3, "disagree": 0}, "on_each_pair's_order": {"agree": 2, "disagree": 0, "too_close_to_tell": 1}}, "r²SCAN against r²SCAN+rVV10": {"on_each_member's_sign": {"agree": 3, "disagree": 0}, "on_each_pair's_order": {"agree": 3, "disagree": 0}, "mean_difference": -0.667, "mean_absolute_difference_as_percent_of_the_mean_size": 0.2, "mean_absolute_difference_in_changes_between_members_as_percent_of_their_mean_size": 10.0}, "PBEsol against r²SCAN+rVV10": {"on_each_member's_sign": {"agree": 3, "disagree": 0}, "on_each_pair's_order": {"agree": 2, "disagree": 0, "too_close_to_tell": 1}, "mean_difference": -28.3, "mean_absolute_difference_as_percent_of_the_mean_size": 7.9, "mean_absolute_difference_in_changes_between_members_as_percent_of_their_mean_size": 40.0}, "LDA against r²SCAN+rVV10": {"on_each_member's_sign": {"agree": 3, "disagree": 0}, "on_each_pair's_order": {"agree": 2, "disagree": 0, "too_close_to_tell": 1}, "mean_difference": -11.7, "mean_absolute_difference_as_percent_of_the_mean_size": 3.3, "mean_absolute_difference_in_changes_between_members_as_percent_of_their_mean_size": 80.0}}}]}